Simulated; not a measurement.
{"formula": "K4BeAs2", "space_group": "R-3m", "property": "spin–orbit splittings at the band edges", "method": {"name": "r²SCAN with spin–orbit coupling", "program": "dft", "known_error": "In our tests on 11 semiconductors with no atom heavier than tellurium, r²SCAN's split-off energies were typically 5% under the measured ones (in Carrier and Wei, arXiv:cond-mat/0403409), while its gaps are usually too narrow, and its spin splittings have had only one test against measurement (Sakano et al., arXiv:1205.3005)."}, "notes": ["The bands, and so the gap, were made self-consistent with spin–orbit coupling, with no atom moved.", "The crystal has an inversion, which with time reversal keeps every level twofold, so no band's spins are split.", "The remaining notes are on the crystal's structure and ground state.", "The gap in r²SCAN+rVV10 is typically 20 to 30% too narrow, by our tests."], "structure": {"cell": {"a": 5.631, "c": 25.733}, "sites": [["K", "6c", 0, 0, 0.2085], ["K", "6c", 0, 0, 0.3756], ["Be", "3a", 0, 0, 0], ["As", "6c", 0, 0, 0.0803]], "relaxed_in": "r²SCAN+rVV10", "starting_structure": "a measured one from the Crystallography Open Database"}, "values": {"r²SCAN_gap_without_the_coupling_eV": 1.38, "r²SCAN_gap_with_the_coupling_eV": 1.34, "valence_top_at": "Γ", "conduction_bottom_at": "Γ", "valence_spin_splitting_meV": 0, "valence_spin_splitting_coefficient_α_eV_Å": 0, "conduction_spin_splitting_meV": 0, "conduction_spin_splitting_coefficient_α_eV_Å": 0}, "ground_state": {"method": "r²SCAN+rVV10", "program": "dft", "energy_above_hull_meV_per_atom": 0, "magnetic_order": "none"}, "notes_on_the_results": {"notes": ["Without the coupling, neither edge is a threefold level that lies clear of the other bands, so no split-off energy is given."]}, "run_times": {"this_property": ["r²SCAN single point, 2 runs (7 atoms): 5 s (49 k-points) and 6 s (196 k-points) on 4 vCPUs (AMD EPYC).", "r²SCAN single point with band energies, 2 runs (7 atoms, 49 k-points): 6 s (bands at 20 k-points) and 8 s (bands at 36 k-points) on 4 vCPUs (AMD EPYC).", "r²SCAN+SOC single point with band energies (7 atoms, 49 k-points, with a search for the band edges over many further k-points): 6 s on 16 vCPUs (AMD EPYC).", "Together these used 3.3 vCPU-minutes."]}}